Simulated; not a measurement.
{"formula": "Cs2AgBiBr6", "space_group": "Fm-3m", "property": "relaxed structure and ground state", "method": {"name": "PBE+D3", "program": "dft", "in_general": "The crystal is relaxed with density functional theory in a plane-wave PAW code, using PBE+D3, with spin. That is PBE, a GGA functional, with the D3(BJ) correction for dispersion forces. DFT starts from a learned potential's guess (PET-MAD or PET-OMat) where that lies near the starting structure, and from the starting structure too where the guess goes far. A few collinear magnetic orders are tried wherever a moment survives, and the relaxation keeps the starting symmetry unless such an order lowers it. All this is at 0 K, for perfectly ordered crystals, without zero-point energy, spin–orbit coupling or a Hubbard U.", "caveats": ["Spin–orbit coupling, which is left out, may narrow or close this gap. In our tests on 266 insulators with bismuth, pooled over methods from PBE and r²SCAN to hybrids and G₀W₀, it took 0.45 eV off the gap in the median, and up to 1.7."]}, "structure": {"cell": {"a": 11.305}, "sites": [["Cs", "8c", 0.25, 0.25, 0.25], ["Ag", "4a", 0, 0, 0], ["Bi", "4b", 0.5, 0.5, 0.5], ["Br", "24e", 0.2473, 0, 0]], "relaxed_in": "PBE+D3", "starting_structure": "a calculated one from the Materials Project", "before_relaxation": {"space_group": "Fm-3m", "cell": {"a": 11.488}, "sites": [["Cs", "8c", 0.25, 0.25, 0.25], ["Ag", "4a", 0, 0, 0], ["Bi", "4b", 0.5, 0.5, 0.5], ["Br", "24e", 0.2492, 0, 0]]}}, "values": {"volume_Å3_per_atom": 36.12, "density_g_per_cm3": 4.88, "formation_energy_eV_per_atom": -1.144, "band_gap_eV": 1.25, "least_direct_gap_eV": 2.3, "magnetic_order": "none"}, "notes_on_the_results": {"notes": ["Relaxed Cs₂AgBiBr₆: space group Fm-3m, 10 atoms in the primitive cell, 36.12 Å³ per atom, 4.88 g/cm³", "Neighbours: Cs has 12 Br at 4.00 Å [CsBr₁₂ cuboctahedron]. Ag has 6 Br at 2.80 Å [AgBr₆ octahedron]. Bi has 6 Br at 2.86 Å [BiBr₆ octahedron]. Br has 1 Ag at 2.80 Å, 1 Bi at 2.86 Å (Ag–Br–Bi 180°) and 4 Cs at 4.00 Å.", "Formation energy: −1.144 eV per atom, from bcc Cs (space group Im-3m), fcc Ag (space group Fm-3m), rhombohedral Bi (space group R-3m) and solid Br₂ (space group Cmce).", "Magnetism: no moments survive from a start with parallel spins.", "Band gap (PBE+D3): 1.25 eV, indirect, from X to L. The least direct gap is 2.30 eV, at a point near k = (0.69, 0.46, 0.29). Spin–orbit coupling, which is left out, may narrow or close this gap. In our tests on 266 insulators with bismuth, pooled over methods from PBE and r²SCAN to hybrids and G₀W₀, it took 0.45 eV off the gap in the median, and up to 1.7. Here k is in the reciprocal axes of the conventional cell."]}, "run_times": {"this_calculation": ["PBE+D3 single point (10 atoms, 3×3×3 k-mesh, spin-polarised): 4 s on 4 vCPUs (AMD EPYC).", "PBE+D3 relaxation, 2 runs (10 atoms): 6 s (5×5×5 k-mesh, 2 steps) and 10 s (3×3×3 k-mesh, 5 steps) on 4 vCPUs (AMD EPYC).", "PBE+D3 single point with band energies, 3 runs (10 atoms, 3×3×3 k-mesh): from 4 s (bands at 22 k-points) to 7 s (bands at 17 k-points) on 4 vCPUs, summing to 15 s.", "s-dftd3, D3 dispersion energies at several volumes (10 atoms): 1 s on 4 vCPUs (Intel Xeon).", "Together these used 2.4 vCPU-minutes."]}}